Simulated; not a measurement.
{"formula": "Mg2Pd3Sb2", "space_group": "R3m", "property": "Mössbauer parameters", "of": {"nucleus": "121Sb"}, "method": {"name": "r²SCAN", "program": "dft", "known_error": "In our tests its isomer shifts missed 16 measured ones by 0.5 mm/s on average, and its quadrupole couplings missed 83 measured ones of various elements, three of them Sb's, by 10% in the median."}, "notes": ["The parameters are for atoms at rest. Velocities are for the γ ray of 37.13 keV. The coupling is eQVzz, for the ground level's tabulated quadrupole moment Q of −543 mb (Stone, IAEA, INDC(NDS)-0833, 2021). A site's number counts its element's sites in the structure's order.", "The isomer shift is against InSb, from the density at the nucleus by a straight line that is fitted to the measured shifts of 16 sites. In our tests that line put InSb itself at +0.47 mm/s, and not at zero. How well it ranks similar crystals hasn't been tested.", "Spin–orbit coupling is left out, which can move the gradients at and beside Sb. In our tests it moved some heavy elements' by next to nothing, and Bi's in Bi₂Se₃ by over half."], "caution": "Some of these results are doubtful; see the notes after them.", "structure": {"cell": {"a": 4.542, "c": 22.038}, "sites": [["Mg", "3a", 0, 0, 0], ["Mg", "3a", 0, 0, 0.4896], ["Pd", "3a", 0, 0, 0.1221], ["Pd", "3a", 0, 0, 0.6198], ["Pd", "3a", 0, 0, 0.8716], ["Sb", "3a", 0, 0, 0.2485], ["Sb", "3a", 0, 0, 0.7434]], "relaxed_in": "r²SCAN", "starting_structure": "a calculated one from the Open Quantum Materials Database"}, "values": {"sites": {"Sb1": {"isomer_shift_mm_per_s": 1.13, "quadrupole_coupling_mm_per_s": 1.44, "Vzz_1e21_V_per_m2": -3.28, "asymmetry": 0, "Vzz_axis": "along c (towards a neighbouring Pd)"}, "Sb2": {"isomer_shift_mm_per_s": 0.94, "quadrupole_coupling_mm_per_s": -1.15, "Vzz_1e21_V_per_m2": 2.63, "asymmetry": 0, "Vzz_axis": "along c (towards a neighbouring Pd)"}}, "mean_isomer_shift_mm_per_s": 1.03}, "ground_state": {"method": "r²SCAN", "program": "dft", "energy_above_hull_meV_per_atom": 27, "magnetic_order": "none"}, "notes_on_the_results": {"notes": ["At Sb2, a coarser mesh of k-points changes the quadrupole coupling by 0.09 mm/s.", "By Löwdin's projections, Sb1's valence shell holds 1.66 s and 3.87 p electrons, of which the p orbital along the axis of Vzz holds 1.32 electrons, and the two across it 1.27 each on average; Sb2's valence shell holds 1.71 s and 4.05 p electrons, of which the p orbital along the axis of Vzz holds 1.31 electrons, and the two across it 1.37 each on average. These counts move charge from anions to cations, so they compare only between sites with like neighbours, and to about 0.03 electron. In our tests an imbalance of under 0.2 electron followed the gradient poorly. In a few test crystals an s electron was worth about −19 mm/s of shift, and a p electron +1."]}, "run_times": {"this_property": ["r²SCAN single point with electric field gradients (7 atoms, 2,916 k-points): 16 s on 16 vCPUs (AMD EPYC).", "r²SCAN single point with electric field gradients (7 atoms, 1,372 k-points): 28 s on 4 vCPUs (AMD EPYC).", "r²SCAN single point (7 atoms, 864 k-points): 23 s on 4 vCPUs (AMD EPYC).", "Together these used 7.7 vCPU-minutes."]}}